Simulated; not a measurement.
{"material": "amorphous SiO₂/largely crystalline HfO₂ with an oxide layer of 50% Mo and 50% Pm", "family": "dipole layers between amorphous silica and largely crystalline hafnia", "design": {"dopant": "Mo", "codopant": "Pm", "share": 50}, "added_cations_1e14_per_cm2": {"Mo": 3.63, "Pm": 3.63}, "method": "Learned potentials made this structure. NEP89 quenched the two films, and PET-MAD relaxed them, and then, with every mass set to 25 u, melted the middle of the stack at 5000 K, held it at 3200 K for 4.5 ps, cooled it to 1400 K in 9 ps and then to 100 K, and relaxed it. r²SCAN in our DFT code at 500 eV (PAW, Γ point, dipole correction) then relaxed it for up to 12 steps, towards 0.12 eV/Å. Atoms tagged 0 stayed where the potentials put them, and those tagged 2 moved as one body. The undoped stacks' and crystalline oxides' values were calculated beforehand in our DFT code, with the same PAW files. A threshold shift is the vacuum step of a blank, which is the same stack with a layer of HfO₂, less this stack's. The learned potential is poor for open 4f shells, so it melted La in place of Pm, and only the DFT relaxation tells the two apart. There Pm is trivalent, with its 4f electrons held in the core, so their levels are left out of the gap.", "check_against_measurements": "This method missed its check: for six elements, differences between mean shifts were 0.32 V off, where 0.25 was allowed and predicting no change gives 0.44. That supports a large change's direction, and not its size. The other quantities are unchecked. No measured shift was compared for Mo. No measured shift was compared for Pm.", "limits": "There is no silicon channel, gate metal or fixed charge, and the layer was put at the interface by hand. The potentials have no explicit long-range electrostatics. PET-MAD's energies favour large dipoles more than r²SCAN's do, so it probably exaggerates differences between layers. The slab's free faces can set its gap. The melt's height is fixed by an assumed volume for each oxide, which the added thickness mostly repeats.", "note": "This is one small glass. Its step scatters from glass to glass by 0.6 to 1.2 V, depending on the layer, so only the mean of many is a prediction. A state's shares are as our DFT code divides it among the atoms, and another division would give other shares.", "caution": "Some of these results are doubtful; see the notes after them.", "zero_of_the_shifts": "The blank only adds HfO₂ to HfO₂, which should shift nothing, yet its vacuum step lies 0.26 ± 0.05 V from that of the stack with no layer, for an unknown cause. So the zero of these shifts is unsure by about that much, and those from the blank were mostly more negative than the measured ones.", "threshold_shift_of_all_cells_V": {"mean": -0.366, "standard_error": 0.074, "cells": 124, "mean_from_the_stack_with_no_layer": -0.095}, "r2SCAN": {"vacuum_step_hafnia_less_silica_eV": -0.597, "slab_gap_eV": 2.311, "highest_filled_state_shares": {"O": 0.95, "Si": 0.0, "Hf": 0.04, "Mo": 0.0, "Pm": 0.0}, "lowest_empty_state_shares": {"O": 0.37, "Si": 0.0, "Hf": 0.04, "Mo": 0.58, "Pm": 0.01}, "threshold_shift_V": -0.458, "largest_force_left_eV_per_angstrom": 0.056, "dopants": {"Mo": {"effective_coordination_number": 4.1, "oxygen_bond_angstrom": 1.79, "share_of_its_oxygens_on_Si": 0.12, "share_of_its_oxygens_on_Hf": 0.41}, "Pm": {"effective_coordination_number": 5.28, "oxygen_bond_angstrom": 2.4, "share_of_its_oxygens_on_Si": 0.11, "share_of_its_oxygens_on_Hf": 0.83}}, "Si_O_Si_bridges": 45, "oxygens_on_one_Si": 6, "O_O_bonds": 0}, "structure_from_the_learned_potentials": {"cell_angstrom": [10.5, 10.5, 30.0], "elements": "O Si O O O Si Si Si Si O O Si O O Si O O Si O O O Si O O O O O Si Si Si O O O O O Si O Si O Si O O O Si Si O O O Si Si O O Si O Si O O O O O O Si O O Si O O O O O O Si Hf O O Hf O Hf O Hf O O Hf O Hf O O O O O Hf Hf Hf O O Hf O O O Hf O Hf O Hf O O O O Hf Hf Hf Hf O Hf O O O Hf O O O O O Hf O Hf O O O O Hf O O O O Hf O O O O O Hf O O O Mo O O O O O O Pm Mo Pm O O O O O O O O O O Mo Pm Pm Mo O", "tags": "00010110100001111010110111100011010001011100000110011110100001100101011122221121112222111111222122112222111122111222211221212211111221112122221111111111111111111111111111", "positions_angstrom": [[9.705, 2.914, 5.257], [5.353, 4.503, 6.668], [2.316, 9.972, 5.782], [6.182, 3.372, 10.487], [0.91, 6.389, 7.598], [8.992, 6.217, 11.918], [3.975, 1.245, 13.444], [0.956, 6.766, 5.998], [1.38, 7.065, 11.618], [6.154, 0.969, 7.863], [7.594, 1.298, 5.695], [10.492, 2.656, 8.407], [0.578, 3.699, 7.312], [6.574, 8.437, 9.608], [4.783, 2.624, 10.886], [1.425, 7.223, 9.996], [2.325, 10.201, 10.236], [9.18, 1.547, 6.034], [5.433, 10.447, 10.23], [6.654, 5.392, 6.288], [1.042, 3.587, 11.489], [2.92, 9.442, 11.55], [1.204, 1.643, 8.785], [0.713, 0.515, 12.694], [6.857, 0.061, 14.294], [4.949, 1.826, 12.277], [0.154, 3.373, 13.926], [7.882, 5.614, 7.294], [3.874, 9.891, 6.318], [2.011, 6.292, 8.783], [10.484, 6.703, 12.304], [6.371, 5.988, 10.12], [5.508, 2.968, 6.151], [2.426, 5.836, 11.937], [10.183, 0.298, 5.684], [0.75, 9.684, 6.247], [4.953, 0.424, 5.616], [7.458, 7.12, 9.525], [9.308, 1.839, 7.632], [2.318, 4.458, 11.04], [10.276, 10.359, 10.239], [3.755, 3.814, 11.283], [0.666, 5.363, 5.175], [6.073, 1.426, 6.298], [3.725, 6.947, 6.481], [9.153, 5.271, 6.449], [5.13, 4.514, 8.289], [2.196, 4.838, 9.463], [9.93, 3.385, 11.203], [10.303, 4.247, 5.991], [4.221, 5.457, 6.023], [9.852, 3.474, 9.604], [1.054, 0.064, 9.25], [7.904, 6.71, 12.996], [6.322, 4.528, 9.388], [3.804, 10.355, 7.882], [9.409, 1.915, 11.614], [2.442, 7.147, 5.545], [4.506, 8.368, 6.244], [0.769, 9.697, 7.88], [0.193, 8.203, 5.781], [5.626, 8.962, 10.798], [7.348, 2.68, 13.14], [7.91, 7.113, 7.944], [4.909, 0.551, 8.832], [4.086, 8.402, 10.983], [7.689, 4.542, 8.515], [4.25, 1.899, 9.533], [3.37, 6.848, 8.077], [3.536, 10.3, 12.787], [8.739, 6.945, 10.47], [9.87, 0.336, 11.745], [0.98, 6.566, 24.386], [0.972, 2.564, 22.818], [0.98, 5.089, 23.002], [4.478, 1.312, 24.399], [10.09, 4.068, 16.949], [0.961, 2.536, 17.492], [2.73, 5.415, 24.818], [0.876, 2.841, 20.74], [3.28, 10.322, 17.204], [8.72, 8.538, 15.415], [6.228, 3.975, 23.292], [6.23, 0.164, 24.825], [0.976, 1.309, 24.398], [7.976, 10.342, 23.004], [2.015, 4.184, 15.846], [4.703, 4.544, 14.701], [9.797, 1.412, 20.888], [9.679, 1.455, 17.956], [8.072, 2.595, 20.78], [6.189, 9.937, 19.17], [7.978, 6.565, 24.389], [4.475, 7.813, 22.811], [0.978, 10.344, 22.997], [4.504, 1.502, 17.029], [2.727, 2.606, 24.773], [7.973, 2.565, 22.813], [9.662, 3.945, 21.232], [7.68, 8.748, 13.729], [6.231, 7.855, 24.766], [7.977, 1.314, 24.397], [4.479, 10.34, 23.01], [2.728, 3.974, 23.297], [2.659, 3.623, 21.135], [1.033, 9.135, 19.049], [4.592, 0.778, 19.341], [6.477, 3.887, 21.158], [6.228, 9.227, 23.294], [9.727, 9.23, 23.283], [4.371, 7.632, 20.696], [7.568, 2.198, 17.815], [1.193, 1.449, 15.752], [4.479, 6.56, 24.394], [2.722, 7.858, 24.764], [9.72, 2.61, 24.775], [7.974, 7.815, 22.804], [2.88, 10.247, 19.218], [3.253, 6.786, 14.853], [9.729, 5.42, 24.816], [4.477, 5.089, 23.003], [10.249, 6.324, 19.9], [9.728, 7.86, 24.754], [1.03, 7.778, 20.636], [4.475, 2.561, 22.813], [2.727, 9.226, 23.289], [1.384, 1.286, 19.373], [2.611, 2.171, 13.488], [5.594, 6.19, 20.091], [2.724, 9.179, 21.1], [8.191, 8.103, 17.215], [9.729, 0.166, 24.814], [6.228, 5.414, 24.817], [4.247, 8.686, 18.969], [6.326, 0.524, 17.318], [9.99, 10.458, 19.517], [2.724, 0.163, 24.817], [8.158, 3.696, 19.077], [7.978, 5.092, 23.001], [0.98, 7.814, 22.8], [6.225, 2.606, 24.768], [9.726, 3.977, 23.298], [6.058, 9.022, 20.98], [9.946, 9.099, 21.115], [1.856, 8.452, 12.255], [0.866, 1.856, 14.043], [2.996, 2.645, 17.74], [5.978, 7.776, 14.723], [8.479, 9.375, 18.677], [8.606, 6.264, 17.912], [8.836, 9.81, 12.406], [0.842, 4.003, 19.03], [4.389, 4.115, 19.598], [3.416, 5.205, 15.725], [4.383, 8.315, 16.48], [6.338, 8.318, 17.676], [5.668, 2.996, 17.917], [9.456, 1.163, 14.434], [9.026, 4.599, 11.767], [2.682, 6.598, 20.447], [0.886, 6.457, 17.364], [4.493, 1.27, 14.971], [6.232, 8.607, 12.214], [7.534, 2.646, 15.866], [7.382, 1.088, 19.666], [10.29, 5.427, 18.127], [5.281, 6.436, 13.156], [7.814, 5.95, 20.571], [7.741, 1.633, 14.396], [4.028, 5.773, 17.3]]}, "structure_after_r2SCAN": {"cell_angstrom": [10.5, 10.5, 30.0], "elements": "O Si O O O Si Si Si Si O O Si O O Si O O Si O O O Si O O O O O Si Si Si O O O O O Si O Si O Si O O O Si Si O O O Si Si O O Si O Si O O O O O O Si O O Si O O O O O O Si Hf O O Hf O Hf O Hf O O Hf O Hf O O O O O Hf Hf Hf O O Hf O O O Hf O Hf O Hf O O O O Hf Hf Hf Hf O Hf O O O Hf O O O O O Hf O Hf O O O O Hf O O O O Hf O O O O O Hf O O O Mo O O O O O O Pm Mo Pm O O O O O O O O O O Mo Pm Pm Mo O", "tags": "00010110100001111010110111100011010001011100000110011110100001100101011122221121112222111111222122112222111122111222211221212211111221112122221111111111111111111111111111", "positions_angstrom": [[9.705, 2.914, 5.257], [5.353, 4.503, 6.668], [2.316, 9.972, 5.782], [6.207, 3.364, 10.459], [0.91, 6.389, 7.598], [9.001, 6.225, 11.917], [4.058, 1.245, 13.4], [0.956, 6.766, 5.998], [1.39, 7.069, 11.62], [6.154, 0.969, 7.863], [7.594, 1.298, 5.695], [10.492, 2.656, 8.407], [0.578, 3.699, 7.312], [6.578, 8.44, 9.596], [4.807, 2.629, 10.862], [1.426, 7.222, 9.996], [2.344, 10.191, 10.219], [9.18, 1.547, 6.034], [5.432, 10.443, 10.224], [6.654, 5.392, 6.288], [1.073, 3.563, 11.461], [2.942, 9.441, 11.541], [1.204, 1.643, 8.785], [0.779, 0.514, 12.621], [6.947, 0.121, 14.221], [5.028, 1.818, 12.23], [0.293, 3.397, 13.933], [7.882, 5.614, 7.294], [3.874, 9.891, 6.318], [2.011, 6.292, 8.783], [10.482, 6.742, 12.304], [6.368, 5.995, 10.118], [5.508, 2.968, 6.151], [2.418, 5.827, 11.932], [10.183, 0.298, 5.684], [0.75, 9.684, 6.247], [4.953, 0.424, 5.616], [7.462, 7.125, 9.524], [9.308, 1.839, 7.632], [2.342, 4.458, 11.029], [10.284, 10.361, 10.208], [3.78, 3.814, 11.26], [0.666, 5.363, 5.175], [6.073, 1.426, 6.298], [3.725, 6.947, 6.481], [9.153, 5.271, 6.449], [5.13, 4.514, 8.289], [2.204, 4.838, 9.453], [9.96, 3.397, 11.187], [10.303, 4.247, 5.991], [4.221, 5.457, 6.023], [9.859, 3.496, 9.589], [1.069, 0.063, 9.244], [7.886, 6.701, 12.975], [6.324, 4.537, 9.384], [3.804, 10.355, 7.882], [9.448, 1.924, 11.591], [2.442, 7.147, 5.545], [4.506, 8.368, 6.244], [0.769, 9.697, 7.88], [0.193, 8.203, 5.781], [5.634, 8.961, 10.789], [7.42, 2.745, 13.063], [7.91, 7.113, 7.944], [4.909, 0.551, 8.832], [4.102, 8.39, 10.97], [7.689, 4.542, 8.515], [4.254, 1.902, 9.517], [3.37, 6.848, 8.077], [3.597, 10.299, 12.754], [8.741, 6.941, 10.465], [9.913, 0.348, 11.716], [1.323, 6.455, 24.252], [1.315, 2.453, 22.684], [1.323, 4.978, 22.868], [4.821, 1.201, 24.264], [10.385, 3.999, 16.817], [1.201, 2.446, 17.39], [3.073, 5.304, 24.684], [1.228, 2.727, 20.61], [3.604, 10.172, 17.083], [8.885, 8.507, 15.295], [6.571, 3.864, 23.158], [6.573, 0.053, 24.69], [1.32, 1.198, 24.264], [8.319, 10.232, 22.87], [2.337, 4.11, 15.719], [4.996, 4.598, 14.527], [10.13, 1.29, 20.762], [9.952, 1.387, 17.86], [8.424, 2.441, 20.67], [6.494, 9.849, 19.034], [8.322, 6.454, 24.255], [4.818, 7.702, 22.676], [1.321, 10.233, 22.862], [4.75, 1.414, 16.978], [3.07, 2.495, 24.638], [8.316, 2.454, 22.678], [9.988, 3.823, 21.105], [7.739, 8.804, 13.714], [6.574, 7.744, 24.632], [8.321, 1.203, 24.262], [4.822, 10.229, 22.875], [3.071, 3.862, 23.162], [3.011, 3.505, 20.981], [1.366, 8.989, 18.91], [4.881, 0.666, 19.194], [6.797, 3.755, 21.026], [6.571, 9.116, 23.16], [10.07, 9.119, 23.148], [4.733, 7.512, 20.579], [7.823, 2.149, 17.716], [1.349, 1.364, 15.64], [4.822, 6.449, 24.259], [3.065, 7.747, 24.629], [10.064, 2.498, 24.64], [8.317, 7.704, 22.669], [3.181, 10.107, 19.113], [3.49, 6.767, 14.796], [10.072, 5.309, 24.682], [4.821, 4.978, 22.869], [10.544, 6.21, 19.82], [10.072, 7.749, 24.619], [1.363, 7.639, 20.51], [4.818, 2.45, 22.679], [3.07, 9.115, 23.154], [1.691, 1.153, 19.255], [2.701, 2.17, 13.397], [5.954, 6.066, 19.983], [3.059, 9.069, 20.971], [8.471, 8.007, 17.11], [10.073, 0.054, 24.68], [6.572, 5.303, 24.683], [4.558, 8.556, 18.854], [6.64, 0.492, 17.194], [10.333, 10.326, 19.399], [3.067, 0.052, 24.683], [8.466, 3.632, 19.001], [8.321, 4.981, 22.867], [1.324, 7.703, 22.666], [6.568, 2.495, 24.633], [10.07, 3.866, 23.163], [6.373, 8.943, 20.838], [10.306, 9.002, 20.981], [1.886, 8.45, 12.254], [0.963, 1.857, 13.974], [3.233, 2.522, 17.64], [6.094, 7.862, 14.726], [8.809, 9.291, 18.527], [8.883, 6.17, 17.847], [8.875, 9.822, 12.358], [1.105, 3.904, 18.923], [4.796, 4.045, 19.596], [3.707, 5.161, 15.618], [4.614, 8.157, 16.501], [6.632, 8.262, 17.55], [5.923, 2.917, 17.911], [9.533, 1.221, 14.338], [9.073, 4.611, 11.765], [3.036, 6.49, 20.318], [1.183, 6.37, 17.285], [4.62, 1.306, 14.902], [6.264, 8.615, 12.196], [7.662, 2.715, 15.792], [7.674, 0.992, 19.547], [10.574, 5.331, 18.026], [5.417, 6.531, 13.166], [8.171, 5.653, 20.412], [7.822, 1.702, 14.317], [4.339, 5.705, 17.197]]}, "notes_on_the_results": {"known_limit": "Where our DFT code holds a lanthanide's 4f shell in the core, it uses pslibrary's PAW files with an added f projector. That projector was set by agreement with VASP, so a repeat in VASP isn't wholly independent. "}, "run_times": ["melt and quench of 2 cells with the learned potential PET-MAD, 64 runs (170 atoms): 2,472 to 7,018 s each on 4 vCPUs (AMD EPYC, Intel Xeon).", "r²SCAN relaxation in our DFT code, 126 runs (170 atoms): 130 to 1,284 s each on 16 vCPUs (AMD EPYC, Intel Xeon).", "HSE06 single point in our DFT code, 4 runs (170 atoms): 498 to 1,972 s each on 16 vCPUs (AMD EPYC, Intel Xeon)."]}